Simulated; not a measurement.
{"material": "OsO₂ on 3C-SiC(001)", "family": "contacts to silicon carbide", "design": {"semiconductor": "3C-SiC", "face": "(001)", "contact": "OsO2"}, "name": "OsO₂ on 3C-SiC(001)", "semiconductor": "3C-SiC", "semiconductor_face": "(001)", "contact": "OsO2", "contact_structure": "relaxed from COD 9007542", "contact_space_group": "P4_2/mnm", "spin": "none, so any magnetic order is left out", "terminating_element": null, "segregated_element": null, "method": "Periodic cells of alternating semiconductor and contact, each with two interfaces and its own orientation of the contact, which takes the strain. The learned potential PET-MAD chose each cell's endings and arrangement. Our DFT code then relaxed all but the semiconductor's middle in r²SCAN (PAW, 480 eV). A barrier joins r²SCAN's Fermi level to the bulk's HSE06 band edges through the electrostatic potential in that middle, with spin–orbit coupling in the valence edge. It and the interface energy are means of the cell's two interfaces. The interface energy is against the bulk semiconductor and the strained contact, whose strain energy is the learned potential's, at the chemical potentials given, which are in the middle of any range that is left free, and against the pure element for any added atoms. That with no reservoir has each cell at the potentials that favour it least, of those that the two crystals allow. A relaxation has settled once its forces are under 0.12 eV/Å and the next step promises under 0.03 eV, or once they are under 0.35 eV/Å and two steps have gained under 0.03 eV.", "check_against_measurements": {"summary": "This method failed its comparison with measurements on such contacts. Against 8 published barriers of cleanly laid or reacted contacts on bare 6H-SiC, it was 0.39 eV off (root mean square), and 0.18 eV too high on average. Seven more, on oxygen-covered 3C-SiC, were 0.71 eV too low. Over all 15, the difference between two contacts was 0.51 eV off, which is worse than the 0.41 eV of predicting none, and had the right sign in only 12 of 23 pairs that differ by 0.2 eV or more. Most compounds, and interface energies, are unchecked. The calculated gaps are 0.11 to 0.14 eV under the measured ones in Hara's thesis (Kyoto University). So these values are this method's, and aren't known to be a real contact's.", "properties": {}}, "notes": ["every interface is clean and at 0 K; the search lets the outer 3 to 4 Å of each crystal mix, which for a reactive metal can take up most or all of the contact, as that may be only 11 Å thick", "the search is short and can miss the lowest arrangement, and the barriers have no image lowering or band bending", "the k-mesh is shifted to leave out the zone's centre, so states at a band's very edge aren't sampled; a negative barrier means that the Fermi level lies in the band, and its size is rough", "VASP supplied the band edges' small steps from the k-mesh to the true extrema, and the spin–orbit shift"], "caution": "Some of these results are doubtful; see the notes after them.", "electron_barrier_eV": 0.65, "hole_barrier_eV": 1.57, "hse06_band_gap_eV": 2.22, "interface_energy_J_per_m2": -2.69, "interface_energy_with_no_reservoir_J_per_m2": -1.17, "values_are": "means over the cells", "cells_without_a_result": 0, "barrier_standard_error_eV": 0.85, "barrier_standard_error_is": "from these cells' scatter", "chemical_potentials_against_the_elements_eV": {"Si": -0.36, "C": -0.36, "Os": -1.57, "O": -0.79}, "cells": [{"contact_face": "(100)", "contact_strains_percent": [3.4, -3.6], "area_angstrom2": 56.9, "formula": "C54O58Os24Si60", "electron_barrier_eV": -0.2, "hole_barrier_eV": 2.42, "interface_energy_J_per_m2": -2.53, "rough_electron_barriers_at_the_semiconductors_upper_and_lower_faces_from_the_field_in_its_middle_eV": [-0.56, 0.16], "k_mesh": [4, 4, 1], "largest_force_eV_per_angstrom": 0.165, "relaxation_settled": true, "thickest_mixed_layer_angstrom": 0.8, "contact_atoms": 82, "contact_atoms_over_3.6_angstrom_from_the_semiconductors": 53, "structure_from_the_learned_potential": {"lattice_angstrom": [[6.157, 0.0, 0.0], [0.0, 9.236, 0.0], [-1.958, 3.747, 36.095]], "species": ["O", "O", "O", "O", "O", "O", "O", "O", "Os", "Os", "Os", "Os", "O", "O", "O", "O", "O", "O", "O", "O", "O", "Si", "Si", "Si", "Si", "Si", "Si", "C", "C", "C", "C", "C", "C", "Si", "Si", "Si", "Si", "Si", "Si", "C", "C", "C", "C", "C", "C", "Si", "Si", "Si", "Si", "Si", "Si", "C", "C", "C", "C", "C", "C", "Si", "Si", "Si", "Si", "Si", "Si", "C", "C", "C", "C", "C", "C", "Si", "Si", "Si", "Si", "Si", "Si", "C", "C", "C", "C", "C", "C", "Si", "Si", "Si", "Si", "Si", "Si", "C", "C", "C", "C", "C", "C", "Si", "Si", "Si", "Si", "Si", "Si", "C", "C", "C", "C", "C", "C", "Si", "Si", "Si", "Si", "Si", "Si", "C", "C", "C", "C", "C", "C", "Si", "Si", "Si", "Si", "Si", "Si", "C", "C", "C", "C", "C", "C", "O", "Si", "Si", "Si", "Si", "Si", "Si", "O", "O", "O", "O", "O", "O", "O", "O", "Os", "Os", "Os", "Os", "O", "O", "O", "O", "O", "O", "O", "O", "Os", "Os", "Os", "Os", "O", "O", "O", "O", "O", "O", "O", "O", "Os", "Os", "Os", "Os", "O", "O", "O", "O", "O", "O", "O", "O", "Os", "Os", "Os", "Os", "O", "O", "O", "O", "O", "O", "O", "O", "Os", "Os", "Os", "Os"], "cartesian_positions_angstrom": [[3.077, 6.441, -14.382], [6.166, 6.44, -14.384], [3.022, 1.795, -14.129], [0.054, 1.791, -14.127], [1.539, 4.142, -13.803], [1.54, 8.651, -13.804], [4.627, 8.717, -13.761], [4.619, 4.184, -13.649], [2.975, 5.207, -12.922], [0.099, 5.208, -12.923], [0.122, 0.36, -12.773], [2.949, 0.362, -12.771], [4.616, 1.16, -12.12], [1.54, 6.408, -12.009], [4.617, 5.8, -11.908], [6.07, 8.007, -11.221], [3.164, 8.01, -11.222], [0.242, 1.603, -11.048], [0.127, 4.362, -11.039], [2.834, 1.603, -11.048], [2.948, 4.36, -11.038], [1.538, 7.552, -10.628], [4.618, 1.569, -10.465], [4.617, 4.721, -10.44], [4.617, 7.8, -10.363], [1.538, 4.525, -10.157], [1.538, 1.493, -10.081], [4.616, 3.116, -9.348], [4.617, 6.227, -9.31], [4.617, 0.07, -9.291], [1.538, 6.158, -9.292], [1.539, 9.115, -9.261], [1.539, 3.044, -9.098], [6.155, 9.22, -8.177], [6.151, 6.186, -8.177], [3.079, 9.219, -8.178], [3.082, 6.186, -8.177], [3.125, 3.076, -8.135], [6.11, 3.076, -8.136], [6.14, 4.638, -7.094], [3.095, 4.639, -7.094], [3.09, 7.698, -7.08], [6.144, 7.698, -7.08], [3.091, 1.526, -7.079], [6.144, 1.527, -7.079], [1.539, 4.626, -6.0], [1.539, 1.541, -5.994], [1.539, 7.701, -5.992], [4.618, 4.631, -5.98], [4.618, 7.694, -5.977], [4.618, 1.525, -5.977], [1.539, 3.085, -4.913], [1.539, 6.161, -4.909], [1.539, 0.003, -4.906], [4.618, 3.079, -4.906], [4.617, 6.16, -4.894], [4.618, -0.006, -4.894], [3.079, 0.0, -3.81], [3.079, 3.079, -3.81], [3.079, 6.157, -3.81], [6.157, 0.0, -3.81], [6.157, 3.079, -3.81], [6.157, 6.157, -3.81], [3.079, 1.539, -2.721], [3.079, 4.618, -2.721], [3.079, 7.696, -2.721], [6.157, 1.539, -2.721], [6.157, 4.618, -2.721], [6.157, 7.696, -2.721], [4.618, 7.696, -1.633], [4.618, 1.539, -1.633], [4.618, 4.618, -1.633], [1.539, 7.696, -1.633], [1.539, 1.539, -1.633], [1.539, 4.618, -1.633], [4.618, 0.0, -0.544], [4.618, 3.079, -0.544], [4.618, 6.157, -0.544], [1.539, 0.0, -0.544], [1.539, 3.079, -0.544], [1.539, 6.157, -0.544], [0.0, 6.157, 0.544], [0.0, 0.0, 0.544], [0.0, 3.079, 0.544], [3.079, 6.157, 0.544], [3.079, 0.0, 0.544], [3.079, 3.079, 0.544], [0.0, 7.696, 1.633], [0.0, 1.539, 1.633], [0.0, 4.618, 1.633], [3.079, 7.696, 1.633], [3.079, 1.539, 1.633], [3.079, 4.618, 1.633], [1.539, 4.618, 2.721], [1.539, 7.696, 2.721], [1.539, 1.539, 2.721], [4.618, 4.618, 2.721], [4.618, 7.696, 2.721], [4.618, 1.539, 2.721], [1.539, 6.157, 3.81], [1.539, 0.0, 3.81], [1.539, 3.079, 3.81], [4.618, 6.157, 3.81], [4.618, 0.0, 3.81], [4.618, 3.079, 3.81], [3.077, 3.051, 4.884], [3.082, 6.154, 4.877], [3.063, 0.012, 4.879], [6.164, 3.056, 4.898], [6.165, 6.154, 4.885], [6.157, 0.032, 4.898], [6.124, 7.719, 5.956], [3.046, 7.712, 5.958], [3.139, 4.592, 5.962], [0.074, 4.587, 5.988], [3.022, 1.521, 6.016], [6.143, 1.56, 6.075], [1.494, 7.751, 7.006], [4.691, 4.577, 7.012], [4.579, 7.726, 7.007], [1.637, 4.593, 7.048], [4.532, 1.494, 7.094], [1.538, 1.578, 7.212], [1.534, 6.175, 8.024], [4.619, 6.158, 8.041], [4.622, 3.042, 8.171], [1.431, 9.21, 8.234], [4.512, 9.175, 8.237], [1.865, 3.2, 8.348], [5.713, 2.469, 8.92], [3.063, 6.196, 9.004], [0.004, 6.158, 9.025], [2.943, 9.07, 9.308], [6.034, 9.058, 9.35], [3.39, 3.378, 9.459], [0.643, 3.38, 9.678], [2.932, 7.51, 9.993], [0.016, 7.462, 10.024], [-0.004, 4.862, 10.026], [3.111, 4.957, 10.074], [2.667, 0.699, 10.577], [5.764, 0.534, 10.719], [4.011, 2.817, 10.872], [1.085, 2.827, 11.115], [3.106, 6.522, 11.931], [5.576, 6.512, 12.038], [5.668, 1.881, 12.1], [2.644, 1.899, 12.105], [1.118, 5.569, 12.775], [4.163, 0.998, 12.964], [1.085, 1.037, 12.93], [4.261, 5.567, 13.144], [2.744, 7.896, 13.233], [5.689, 7.943, 13.297], [5.712, 3.292, 13.403], [2.676, 3.288, 13.416], [4.205, 4.118, 14.377], [4.186, 8.784, 14.258], [1.12, 4.238, 14.198], [1.122, 8.758, 14.19], [5.765, 0.398, 15.15], [5.766, 5.04, 15.188], [2.628, 0.406, 15.154], [2.642, 5.041, 15.174], [4.197, 2.677, 15.657], [4.2, 7.352, 15.599], [1.117, 2.77, 15.586], [1.127, 7.34, 15.558], [5.761, 1.83, 16.509], [5.748, 6.483, 16.494], [2.635, 1.829, 16.508], [2.655, 6.478, 16.486], [4.198, 0.941, 17.38], [4.2, 5.611, 17.378], [1.122, 0.923, 17.416], [1.126, 5.611, 17.395], [5.745, 3.297, 17.836], [5.741, 7.87, 17.866], [2.655, 3.288, 17.828], [2.66, 7.865, 17.848], [4.191, 4.19, 18.72], [4.189, 8.743, 18.737], [1.129, 4.192, 18.729], [1.13, 8.732, 18.752], [5.738, 0.398, 19.575], [5.737, 5.048, 19.639], [2.663, 0.425, 19.597], [2.664, 5.058, 19.675], [4.194, 2.758, 20.035], [4.176, 7.335, 20.132], [1.131, 2.759, 20.041], [1.143, 7.326, 20.14], [5.741, 1.84, 20.862], [5.735, 6.432, 21.021], [2.664, 1.866, 20.915], [2.661, 6.442, 21.096]]}, "structure_relaxed_in_r2scan": {"lattice_angstrom": [[6.157, 0.0, 0.0], [0.0, 9.236, 0.0], [-1.974, 3.739, 36.121]], "species": ["O", "O", "O", "O", "O", "O", "O", "O", "Os", "Os", "Os", "Os", "O", "O", "O", "O", "O", "O", "O", "O", "O", "Si", "Si", "Si", "Si", "Si", "Si", "C", "C", "C", "C", "C", "C", "Si", "Si", "Si", "Si", "Si", "Si", "C", "C", "C", "C", "C", "C", "Si", "Si", "Si", "Si", "Si", "Si", "C", "C", "C", "C", "C", "C", "Si", "Si", "Si", "Si", "Si", "Si", "C", "C", "C", "C", "C", "C", "Si", "Si", "Si", "Si", "Si", "Si", "C", "C", "C", "C", "C", "C", "Si", "Si", "Si", "Si", "Si", "Si", "C", "C", "C", "C", "C", "C", "Si", "Si", "Si", "Si", "Si", "Si", "C", "C", "C", "C", "C", "C", "Si", "Si", "Si", "Si", "Si", "Si", "C", "C", "C", "C", "C", "C", "Si", "Si", "Si", "Si", "Si", "Si", "C", "C", "C", "C", "C", "C", "O", "Si", "Si", "Si", "Si", "Si", "Si", "O", "O", "O", "O", "O", "O", "O", "O", "Os", "Os", "Os", "Os", "O", "O", "O", "O", "O", "O", "O", "O", "Os", "Os", "Os", "Os", "O", "O", "O", "O", "O", "O", "O", "O", "Os", "Os", "Os", "Os", "O", "O", "O", "O", "O", "O", "O", "O", "Os", "Os", "Os", "Os", "O", "O", "O", "O", "O", "O", "O", "O", "Os", "Os", "Os", "Os"], "cartesian_positions_angstrom": [[3.074, 6.516, -14.399], [6.166, 6.514, -14.403], [3.044, 1.864, -14.183], [0.04, 1.862, -14.183], [1.543, 4.125, -13.835], [1.536, 8.722, -13.844], [4.621, 8.742, -13.822], [4.618, 4.214, -13.729], [2.955, 5.252, -12.957], [0.128, 5.252, -12.959], [0.128, 0.433, -12.81], [2.943, 0.435, -12.809], [4.614, 1.257, -12.179], [1.539, 6.4, -12.011], [4.62, 5.785, -11.945], [6.084, 7.983, -11.184], [3.16, 7.986, -11.183], [0.245, 1.574, -11.046], [0.124, 4.362, -11.054], [2.832, 1.575, -11.049], [2.958, 4.357, -11.054], [1.543, 7.546, -10.612], [4.618, 1.556, -10.494], [4.619, 4.724, -10.467], [4.622, 7.792, -10.356], [1.541, 4.518, -10.186], [1.539, 1.485, -10.077], [4.616, 3.099, -9.364], [4.619, 6.216, -9.309], [4.617, 0.068, -9.284], [1.539, 6.144, -9.286], [1.54, 9.115, -9.243], [1.54, 3.04, -9.111], [6.153, 9.222, -8.181], [6.152, 6.175, -8.189], [3.082, 9.221, -8.179], [3.085, 6.173, -8.19], [3.125, 3.075, -8.152], [6.11, 3.074, -8.154], [6.136, 4.629, -7.088], [3.101, 4.631, -7.085], [3.093, 7.69, -7.079], [6.144, 7.693, -7.078], [3.092, 1.531, -7.072], [6.143, 1.531, -7.073], [1.539, 4.624, -6.007], [1.539, 1.544, -5.996], [1.54, 7.699, -6.002], [4.619, 4.63, -5.979], [4.618, 7.69, -5.983], [4.617, 1.524, -5.981], [1.539, 3.086, -4.905], [1.54, 6.16, -4.904], [1.539, -0.0, -4.902], [4.618, 3.076, -4.898], [4.618, 6.159, -4.886], [4.618, -0.007, -4.888], [3.079, 0.0, -3.81], [3.079, 3.079, -3.81], [3.079, 6.157, -3.81], [6.157, 0.0, -3.81], [6.157, 3.079, -3.81], [6.157, 6.157, -3.81], [3.079, 1.539, -2.721], [3.079, 4.618, -2.721], [3.079, 7.696, -2.721], [6.157, 1.539, -2.721], [6.157, 4.618, -2.721], [6.157, 7.696, -2.721], [4.618, 7.696, -1.633], [4.618, 1.539, -1.633], [4.618, 4.618, -1.633], [1.539, 7.696, -1.633], [1.539, 1.539, -1.633], [1.539, 4.618, -1.633], [4.618, 0.0, -0.544], [4.618, 3.079, -0.544], [4.618, 6.157, -0.544], [1.539, 0.0, -0.544], [1.539, 3.079, -0.544], [1.539, 6.157, -0.544], [0.0, 6.157, 0.544], [0.0, 0.0, 0.544], [0.0, 3.079, 0.544], [3.079, 6.157, 0.544], [3.079, 0.0, 0.544], [3.079, 3.079, 0.544], [0.0, 7.696, 1.633], [0.0, 1.539, 1.633], [0.0, 4.618, 1.633], [3.079, 7.696, 1.633], [3.079, 1.539, 1.633], [3.079, 4.618, 1.633], [1.539, 4.618, 2.721], [1.539, 7.696, 2.721], [1.539, 1.539, 2.721], [4.618, 4.618, 2.721], [4.618, 7.696, 2.721], [4.618, 1.539, 2.721], [1.539, 6.157, 3.81], [1.539, 0.0, 3.81], [1.539, 3.079, 3.81], [4.618, 6.157, 3.81], [4.618, 0.0, 3.81], [4.618, 3.079, 3.81], [3.077, 3.055, 4.896], [3.081, 6.155, 4.885], [3.063, 0.017, 4.89], [6.163, 3.061, 4.912], [6.166, 6.156, 4.896], [6.158, 0.028, 4.912], [6.129, 7.714, 5.964], [3.049, 7.713, 5.952], [3.132, 4.597, 5.958], [0.072, 4.593, 5.997], [3.028, 1.528, 6.017], [6.148, 1.56, 6.074], [1.504, 7.747, 7.025], [4.679, 4.585, 7.029], [4.577, 7.727, 7.024], [1.644, 4.598, 7.079], [4.538, 1.487, 7.108], [1.538, 1.578, 7.237], [1.544, 6.184, 8.05], [4.614, 6.158, 8.044], [4.61, 3.036, 8.18], [1.439, 9.201, 8.234], [4.516, 9.183, 8.23], [1.864, 3.199, 8.344], [5.714, 2.468, 8.919], [3.078, 6.189, 9.055], [-0.003, 6.166, 9.037], [2.955, 9.079, 9.326], [6.034, 9.092, 9.35], [3.393, 3.365, 9.503], [0.642, 3.386, 9.696], [3.044, 7.523, 10.017], [-0.033, 7.493, 9.995], [-0.021, 4.865, 10.028], [3.07, 4.929, 10.089], [2.626, 0.723, 10.57], [5.79, 0.558, 10.724], [4.029, 2.79, 10.894], [1.094, 2.858, 11.13], [2.775, 6.534, 12.003], [5.77, 6.542, 12.017], [5.677, 1.903, 12.128], [2.627, 1.918, 12.134], [1.186, 5.616, 12.938], [4.158, 1.03, 12.948], [1.078, 1.065, 12.97], [4.264, 5.606, 12.972], [2.649, 7.954, 13.316], [5.715, 7.962, 13.327], [5.722, 3.331, 13.409], [2.656, 3.314, 13.433], [4.199, 4.194, 14.309], [4.172, 8.798, 14.243], [1.119, 4.212, 14.286], [1.096, 8.801, 14.233], [5.716, 0.448, 15.153], [5.738, 5.095, 15.18], [2.636, 0.458, 15.152], [2.654, 5.09, 15.186], [4.186, 2.766, 15.618], [4.189, 7.387, 15.587], [1.107, 2.776, 15.606], [1.11, 7.393, 15.585], [5.728, 1.878, 16.51], [5.729, 6.529, 16.498], [2.644, 1.876, 16.508], [2.649, 6.529, 16.494], [4.188, 0.976, 17.395], [4.188, 5.645, 17.378], [1.106, 0.974, 17.4], [1.112, 5.647, 17.38], [5.727, 3.326, 17.828], [5.723, 7.903, 17.861], [2.646, 3.325, 17.821], [2.645, 7.909, 17.85], [4.181, 4.235, 18.706], [4.179, 8.79, 18.743], [1.114, 4.237, 18.708], [1.111, 8.787, 18.745], [5.724, 0.461, 19.597], [5.725, 5.097, 19.626], [2.644, 0.467, 19.603], [2.648, 5.112, 19.658], [4.178, 2.798, 20.019], [4.168, 7.375, 20.113], [1.115, 2.804, 20.023], [1.127, 7.375, 20.115], [5.726, 1.9, 20.874], [5.725, 6.459, 20.997], [2.646, 1.907, 20.91], [2.648, 6.494, 21.073]]}}, {"contact_face": "(110)", "contact_strains_percent": [-2.5, -3.6], "area_angstrom2": 37.9, "formula": "C40O40Os16Si44", "electron_barrier_eV": 1.51, "hole_barrier_eV": 0.71, "interface_energy_J_per_m2": -2.84, "rough_electron_barriers_at_the_semiconductors_upper_and_lower_faces_from_the_field_in_its_middle_eV": [1.11, 1.91], "k_mesh": [4, 4, 1], "largest_force_eV_per_angstrom": 0.166, "relaxation_settled": true, "thickest_mixed_layer_angstrom": 0.0, "contact_atoms": 56, "contact_atoms_over_3.6_angstrom_from_the_semiconductors": 44, "structure_from_the_learned_potential": {"lattice_angstrom": [[6.157, 0.0, 0.0], [0.0, 6.157, 0.0], [-1.545, 2.018, 39.007]], "species": ["O", "O", "Os", "Os", "Os", "O", "O", "O", "O", "Os", "O", "O", "O", "O", "O", "O", "Si", "Si", "Si", "Si", "C", "C", "C", "C", "Si", "Si", "Si", "Si", "C", "C", "C", "C", "Si", "Si", "Si", "Si", "C", "C", "C", "C", "Si", "Si", "Si", "Si", "C", "C", "C", "C", "Si", "Si", "Si", "Si", "C", "C", "C", "C", "Si", "Si", "Si", "Si", "C", "C", "C", "C", "Si", "Si", "Si", "Si", "C", "C", "C", "C", "Si", "Si", "Si", "Si", "C", "C", "C", "C", "Si", "Si", "Si", "Si", "C", "C", "C", "C", "Si", "Si", "Si", "Si", "C", "C", "C", "C", "Si", "Si", "Si", "Si", "O", "O", "O", "O", "O", "O", "O", "O", "O", "O", "Os", "Os", "Os", "Os", "O", "O", "O", "O", "O", "O", "Os", "Os", "Os", "Os", "O", "O", "O", "O", "O", "O", "O", "O", "Os", "Os", "Os", "Os", "O", "O", "O", "O"], "cartesian_positions_angstrom": [[1.546, 2.612, -15.397], [1.547, 5.662, -15.403], [4.622, 2.584, -14.21], [1.544, 1.008, -14.125], [1.543, 4.164, -14.095], [5.802, 1.044, -14.087], [3.441, 1.045, -14.078], [5.796, 4.13, -14.061], [3.448, 4.128, -14.053], [4.62, 5.664, -13.943], [1.542, 2.587, -13.051], [4.619, 5.718, -12.106], [0.122, 4.506, -11.023], [2.956, 4.507, -11.023], [0.008, 1.552, -11.014], [3.068, 1.551, -11.015], [4.618, 4.754, -10.598], [1.538, 1.55, -10.282], [4.617, 1.559, -10.284], [1.54, 4.57, -10.225], [4.617, 3.144, -9.311], [4.619, 6.154, -9.28], [1.54, 6.153, -9.223], [1.538, 3.049, -9.172], [3.112, 3.091, -8.182], [6.122, 3.092, -8.181], [6.14, 6.152, -8.175], [3.098, 6.152, -8.176], [3.096, 1.54, -7.076], [6.139, 1.541, -7.077], [3.086, 4.622, -7.066], [6.15, 4.622, -7.067], [1.539, 1.543, -6.008], [1.539, 4.62, -5.996], [4.618, 1.538, -5.985], [4.618, 4.62, -5.984], [1.539, 0.004, -4.899], [1.539, 3.079, -4.899], [4.617, 0.0, -4.888], [4.617, 3.079, -4.889], [3.079, 3.079, -3.81], [3.079, 0.0, -3.81], [6.157, 3.079, -3.81], [6.157, 0.0, -3.81], [3.079, 4.618, -2.721], [3.079, 1.539, -2.721], [6.157, 4.618, -2.721], [6.157, 1.539, -2.721], [4.618, 1.539, -1.633], [4.618, 4.618, -1.633], [1.539, 1.539, -1.633], [1.539, 4.618, -1.633], [4.618, 3.079, -0.544], [4.618, 0.0, -0.544], [1.539, 3.079, -0.544], [1.539, 0.0, -0.544], [0.0, 0.0, 0.544], [0.0, 3.079, 0.544], [3.079, 0.0, 0.544], [3.079, 3.079, 0.544], [0.0, 1.539, 1.633], [0.0, 4.618, 1.633], [3.079, 1.539, 1.633], [3.079, 4.618, 1.633], [1.539, 4.618, 2.721], [1.539, 1.539, 2.721], [4.618, 4.618, 2.721], [4.618, 1.539, 2.721], [1.539, 0.0, 3.81], [1.539, 3.079, 3.81], [4.618, 0.0, 3.81], [4.618, 3.079, 3.81], [3.079, 3.076, 4.898], [3.079, -0.002, 4.898], [6.158, 3.077, 4.9], [6.157, -0.001, 4.899], [3.079, 1.537, 5.988], [3.078, 4.616, 5.988], [6.158, 4.616, 5.991], [6.158, 1.537, 5.991], [1.542, 1.536, 7.078], [4.617, 4.614, 7.076], [1.542, 4.614, 7.079], [4.617, 1.536, 7.078], [1.543, 3.074, 8.169], [4.616, -0.004, 8.167], [1.543, -0.004, 8.169], [4.615, 3.075, 8.168], [6.157, 6.152, 9.252], [6.157, 3.074, 9.252], [3.08, 3.073, 9.261], [3.08, 6.151, 9.26], [6.157, 4.613, 10.34], [6.158, 1.535, 10.34], [3.079, 4.612, 10.361], [3.078, 1.533, 10.36], [1.534, 4.61, 11.408], [4.623, 4.612, 11.408], [4.623, 1.533, 11.408], [1.534, 1.531, 11.409], [1.501, 6.149, 12.144], [1.5, 3.071, 12.144], [4.657, 3.072, 12.147], [4.656, 6.151, 12.147], [3.056, 4.61, 14.067], [3.057, 1.531, 14.07], [1.154, 3.07, 15.228], [1.154, 6.148, 15.228], [4.952, 3.069, 15.239], [4.952, 6.147, 15.238], [3.053, 6.147, 15.2], [3.053, 3.07, 15.201], [6.131, 4.609, 15.335], [6.131, 1.53, 15.335], [3.053, 1.53, 16.513], [3.053, 4.608, 16.517], [6.146, 1.528, 17.235], [6.146, 4.608, 17.235], [4.247, 6.148, 18.47], [4.247, 3.07, 18.469], [3.063, 1.53, 18.468], [3.063, 4.608, 18.477], [6.142, 6.145, 18.468], [6.142, 3.068, 18.466], [1.881, 6.147, 18.481], [1.881, 3.07, 18.48], [6.142, 1.531, 19.721], [6.142, 4.606, 19.732], [3.073, 1.532, 20.429], [3.074, 4.608, 20.444], [1.18, 6.157, 21.67], [1.178, 3.068, 21.68], [6.149, 1.532, 21.667], [6.148, 4.614, 21.69], [3.071, 6.165, 21.707], [3.07, 3.052, 21.71], [4.962, 6.158, 21.679], [4.964, 3.067, 21.688], [3.07, 1.524, 23.028], [3.073, 4.61, 22.909]]}, "structure_relaxed_in_r2scan": {"lattice_angstrom": [[6.157, 0.0, 0.0], [0.0, 6.157, 0.0], [-1.551, 2.009, 39.132]], "species": ["O", "O", "Os", "Os", "Os", "O", "O", "O", "O", "Os", "O", "O", "O", "O", "O", "O", "Si", "Si", "Si", "Si", "C", "C", "C", "C", "Si", "Si", "Si", "Si", "C", "C", "C", "C", "Si", "Si", "Si", "Si", "C", "C", "C", "C", "Si", "Si", "Si", "Si", "C", "C", "C", "C", "Si", "Si", "Si", "Si", "C", "C", "C", "C", "Si", "Si", "Si", "Si", "C", "C", "C", "C", "Si", "Si", "Si", "Si", "C", "C", "C", "C", "Si", "Si", "Si", "Si", "C", "C", "C", "C", "Si", "Si", "Si", "Si", "C", "C", "C", "C", "Si", "Si", "Si", "Si", "C", "C", "C", "C", "Si", "Si", "Si", "Si", "O", "O", "O", "O", "O", "O", "O", "O", "O", "O", "Os", "Os", "Os", "Os", "O", "O", "O", "O", "O", "O", "Os", "Os", "Os", "Os", "O", "O", "O", "O", "O", "O", "O", "O", "Os", "Os", "Os", "Os", "O", "O", "O", "O"], "cartesian_positions_angstrom": [[1.54, 2.729, -15.346], [1.541, 5.616, -15.36], [4.619, 2.583, -14.328], [1.541, 0.96, -14.138], [1.541, 4.132, -13.937], [5.803, 1.046, -14.178], [3.436, 1.045, -14.179], [5.787, 4.108, -14.022], [3.452, 4.108, -14.021], [4.62, 5.659, -13.984], [1.541, 2.567, -12.968], [4.622, 5.738, -12.212], [0.11, 4.517, -11.064], [2.983, 4.517, -11.063], [-0.009, 1.538, -11.031], [3.085, 1.539, -11.028], [4.625, 4.703, -10.492], [1.537, 1.536, -10.303], [4.617, 1.543, -10.279], [1.546, 4.576, -10.241], [4.615, 3.133, -9.314], [4.615, 6.143, -9.276], [1.539, 6.149, -9.247], [1.538, 3.044, -9.213], [3.098, 3.087, -8.178], [6.135, 3.085, -8.18], [6.148, 6.145, -8.173], [3.086, 6.146, -8.17], [3.091, 1.539, -7.088], [6.141, 1.538, -7.09], [3.083, 4.614, -7.07], [6.152, 4.613, -7.072], [1.537, 1.542, -6.008], [1.538, 4.619, -5.988], [4.617, 1.535, -5.991], [4.618, 4.618, -5.981], [1.539, 0.009, -4.902], [1.539, 3.074, -4.901], [4.618, 0.002, -4.892], [4.618, 3.073, -4.895], [3.079, 3.079, -3.81], [3.079, 0.0, -3.81], [6.157, 3.079, -3.81], [6.157, 0.0, -3.81], [3.079, 4.618, -2.721], [3.079, 1.539, -2.721], [6.157, 4.618, -2.721], [6.157, 1.539, -2.721], [4.618, 1.539, -1.633], [4.618, 4.618, -1.633], [1.539, 1.539, -1.633], [1.539, 4.618, -1.633], [4.618, 3.079, -0.544], [4.618, 0.0, -0.544], [1.539, 3.079, -0.544], [1.539, 0.0, -0.544], [0.0, 0.0, 0.544], [0.0, 3.079, 0.544], [3.079, 0.0, 0.544], [3.079, 3.079, 0.544], [0.0, 1.539, 1.633], [0.0, 4.618, 1.633], [3.079, 1.539, 1.633], [3.079, 4.618, 1.633], [1.539, 4.618, 2.721], [1.539, 1.539, 2.721], [4.618, 4.618, 2.721], [4.618, 1.539, 2.721], [1.539, 0.0, 3.81], [1.539, 3.079, 3.81], [4.618, 0.0, 3.81], [4.618, 3.079, 3.81], [3.078, 3.079, 4.896], [3.078, -0.001, 4.896], [6.157, 3.079, 4.899], [6.157, -0.002, 4.899], [3.078, 1.538, 5.99], [3.079, 4.618, 5.988], [6.157, 4.616, 5.998], [6.157, 1.539, 5.996], [1.542, 1.537, 7.08], [4.613, 4.617, 7.077], [1.544, 4.616, 7.077], [4.615, 1.538, 7.079], [1.537, 3.079, 8.173], [4.616, -0.003, 8.174], [1.54, -0.005, 8.174], [4.62, 3.08, 8.173], [6.156, 6.153, 9.258], [6.157, 3.078, 9.262], [3.078, 3.079, 9.258], [3.078, 6.154, 9.264], [6.157, 4.618, 10.354], [6.157, 1.535, 10.339], [3.078, 4.614, 10.367], [3.078, 1.54, 10.356], [1.541, 4.612, 11.415], [4.616, 4.621, 11.414], [4.624, 1.542, 11.392], [1.533, 1.534, 11.392], [1.502, 6.163, 12.149], [1.508, 3.061, 12.149], [4.648, 3.071, 12.15], [4.655, 6.171, 12.15], [3.07, 4.615, 13.912], [3.07, 1.536, 14.243], [1.169, 3.079, 15.335], [1.168, 6.148, 15.336], [4.969, 3.079, 15.338], [4.97, 6.149, 15.338], [3.069, 6.055, 15.237], [3.069, 3.172, 15.236], [6.148, 4.614, 15.507], [6.148, 1.535, 15.461], [3.066, 1.535, 16.536], [3.066, 4.613, 16.65], [6.148, 1.532, 17.365], [6.148, 4.614, 17.391], [4.256, 6.157, 18.558], [4.256, 3.067, 18.551], [3.069, 1.534, 18.475], [3.069, 4.611, 18.583], [6.148, 6.152, 18.63], [6.148, 3.074, 18.625], [1.882, 6.157, 18.558], [1.882, 3.067, 18.552], [6.147, 1.545, 19.874], [6.147, 4.603, 19.904], [3.068, 1.534, 20.445], [3.069, 4.602, 20.52], [1.179, 6.169, 21.787], [1.17, 3.071, 21.85], [6.147, 1.534, 21.833], [6.148, 4.631, 21.869], [3.069, 6.198, 21.75], [3.069, 3.015, 21.766], [4.959, 6.169, 21.788], [4.968, 3.071, 21.851], [3.07, 1.505, 23.173], [3.068, 4.615, 22.925]]}}], "notes_on_the_results": {"notes": ["at electron barriers under 0.02 eV the Fermi level is inside r²SCAN's own conduction band, whose electrons may hold the barrier up", "at hole barriers under 0.49 eV the Fermi level is inside r²SCAN's own valence band, whose holes may hold the barrier up", "a negative interface energy may mean that the two crystals gain by reacting, or may come from where a free chemical potential was put in its range. The barrier is that of the arrangements found, and another search could give a different one", "the search could add or remove atoms at the chemical potentials given, as if from a reservoir, and the interface energy includes what that gained; had the two crystals been their only source, with pure elements left over, the same cells would give −1.17 J/m², or less if those elements reacted in turn"]}, "run_times": ["structure search with the learned potential PET-MAD, 4 runs (133 to 196 atoms): 709 to 1,016 s each on 16 vCPUs (AMD EPYC, Intel Xeon).", "r²SCAN relaxation in our DFT code, 2 runs (140 to 196 atoms): 158 to 578 s each on 16 vCPUs (AMD EPYC).", "r²SCAN single point in our DFT code (196 atoms): 1,087 s on 16 vCPUs (Intel Xeon).", "r²SCAN single point in our DFT code (140 atoms): 74 s on 16 vCPUs (AMD EPYC)."]}